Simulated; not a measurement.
{"formula": "CaCo3(P2O7)2", "space_group": "P2_1/c", "property": "electric field gradients and quadrupole couplings", "method": {"name": "r²SCAN+U (U = 2.3 eV on Co)", "program": "dft", "known_error": "In our tests on 74 crystals, none a known magnet or with a U, 83 quadrupole couplings lay typically 10% from the measured ones, but small ones can be far off, and in four salts with nearly degenerate d orbitals Fe's Mössbauer splittings were mostly 1.6 to 3 times too large."}, "notes": ["The gradients are for atoms at rest. Vzz is the tensor's principal value of largest size. A coupling is the size of eQVzz/h, for the isotope's tabulated quadrupole moment Q (Stone, IAEA, INDC(NDS)-0833, 2021). A site's number counts its element's sites in the structure's order.", "The gradients are those of the magnetic state, whose order, uneven filling of the orbitals or slight distortion can give a site a gradient or an asymmetry that the structure's symmetry forbids. Where it makes a site's atoms differ, the largest is given. An NQR line leaves out the hyperfine field of that order, which would split it.", "The remaining notes are on the crystal's structure and ground state.", "In our tests on oxides, the gap in r²SCAN with a U missed measured ones by 0.5 eV on average, and was about as often too wide as too narrow.", "r²SCAN+U can choose the wrong magnetic order, or give one to a crystal that really has none."], "caution": "Some of these results are doubtful; see the notes after them.", "values": {"sites": {"Ca": {"Vzz_1e21_V_per_m2": -2.26, "asymmetry": 0.5, "isotope": "43Ca", "quadrupole_coupling_size_MHz": 2.23, "highest_NQR_line_MHz": 0.465}, "Co1": {"Vzz_1e21_V_per_m2": -9.27, "asymmetry": 0.95, "Vzz_axis": "at 51° to its shortest bond (to O)", "isotope": "59Co", "quadrupole_coupling_size_MHz": 94.2, "highest_NQR_line_MHz": 18.2}, "Co2": {"Vzz_1e21_V_per_m2": 9.34, "asymmetry": 0.72, "Vzz_axis": "at 48° to its shortest bond (to O)", "isotope": "59Co", "quadrupole_coupling_size_MHz": 94.8, "highest_NQR_line_MHz": 19.2}, "P1": {"Vzz_1e21_V_per_m2": 6.04, "asymmetry": 0.53}, "P2": {"Vzz_1e21_V_per_m2": 5.98, "asymmetry": 0.17}, "O1": {"Vzz_1e21_V_per_m2": 8.24, "asymmetry": 0.4, "isotope": "17O", "quadrupole_coupling_size_MHz": 5.1, "highest_NQR_line_MHz": 1.49}, "O2": {"Vzz_1e21_V_per_m2": 8.39, "asymmetry": 0.71, "isotope": "17O", "quadrupole_coupling_size_MHz": 5.19, "highest_NQR_line_MHz": 1.44}, "O3": {"Vzz_1e21_V_per_m2": 13.4, "asymmetry": 0.41, "isotope": "17O", "quadrupole_coupling_size_MHz": 8.32, "highest_NQR_line_MHz": 2.42}, "O4": {"Vzz_1e21_V_per_m2": 8.34, "asymmetry": 0.33, "isotope": "17O", "quadrupole_coupling_size_MHz": 5.17, "highest_NQR_line_MHz": 1.52}, "O5": {"Vzz_1e21_V_per_m2": 8.67, "asymmetry": 0.64, "isotope": "17O", "quadrupole_coupling_size_MHz": 5.37, "highest_NQR_line_MHz": 1.51}, "O6": {"Vzz_1e21_V_per_m2": 8.33, "asymmetry": 0.96, "isotope": "17O", "quadrupole_coupling_size_MHz": 5.16, "highest_NQR_line_MHz": 1.37}, "O7": {"Vzz_1e21_V_per_m2": 9.63, "asymmetry": 0.61, "isotope": "17O", "quadrupole_coupling_size_MHz": 5.96, "highest_NQR_line_MHz": 1.68}}}, "structure": {"cell": {"a": 7.375, "b": 7.649, "c": 9.469, "beta": 111.85}, "sites": [["Ca", "2a", 0, 0, 0], ["Co", "2b", 0.5, 0, 0], ["Co", "4e", 0.3128, 0.1275, 0.4743], ["P", "4e", 0.0969, 0.0655, 0.7041], ["P", "4e", 0.3796, 0.7044, 0.1917], ["O", "4e", 0.1074, 0.5238, 0.804], ["O", "4e", 0.1194, 0.1925, 0.5893], ["O", "4e", 0.1743, 0.6219, 0.1759], ["O", "4e", 0.2236, 0.118, 0.8692], ["O", "4e", 0.3289, 0.6226, 0.6078], ["O", "4e", 0.4711, 0.5789, 0.1128], ["O", "4e", 0.4912, 0.713, 0.3629]], "relaxed_in": "r²SCAN+U (U = 2.3 eV on Co)", "starting_structure": "a calculated one from the Materials Project"}, "ground_state": {"method": "r²SCAN+U", "program": "dft", "energy_above_hull_meV_per_atom": 0, "magnetic_order": "antiferromagnetic"}, "notes_on_the_results": {"notes": ["By Löwdin's projections, Co1's d orbitals hold 7.21 electrons, and dxy + dx²−y² − (dxz + dyz)/2 − dz² is −0.36, with z along the axis of Vzz; Co2's d orbitals hold 7.20 electrons, and dxy + dx²−y² − (dxz + dyz)/2 − dz² is +0.40, with z along the axis of Vzz. These counts move charge from anions to cations, so they compare only between sites with like neighbours, and to about 0.03 electron. A positive imbalance makes Vzz more positive, but uneven p orbitals, which aren't counted, often outweigh it.", "Where the asymmetry is near 1, Vzz's sign and axis say little.", "The remaining notes are on the crystal's structure and ground state.", "The electrons with a U may settle in several states, and this is the lowest that a search found in this cell."]}, "run_times": {"this_property": ["r²SCAN+U single point with electric field gradients (44 atoms, 80 k-points, spin-polarised): 2.5 min on 16 vCPUs (AMD EPYC).", "r²SCAN+U single point (44 atoms, 80 k-points, spin-polarised): 2.5 min on 16 vCPUs (AMD EPYC).", "Together these used 80 vCPU-minutes."]}}